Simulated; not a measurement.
{"formula": "YMnS3", "space_group": "Pnma", "property": "plasma frequency and Fermi velocity", "method": {"name": "r²SCAN", "program": "The DFT code and BoltzTraP2 26.3.1", "known_error": "In our tests on 28 metals, its plasma frequencies missed the measured ones by 13% in the median and were mostly too high, most of all in the magnets Fe and FeSn, at 1.7 and 2.6 times the measured."}, "notes": ["BoltzTraP2 interpolated the bands from 616 irreducible k-points. The sums over the Fermi surface are at 300 K, without spin–orbit coupling. The plasma frequency is Drude's, unscreened. All electrons are taken to have one mean free path λ, which isn't calculated. Correlations that make electrons heavier are left out.", "These are the figures of the magnetic order that is given, and can change much with that order.", "The remaining notes are on the crystal's structure and ground state.", "r²SCAN can give a metal moments that are too large, or that the real one lacks, and can choose the wrong order."], "caution": "Some of these results are doubtful; see the notes after them.", "values": {"plasma_frequency_eV": 0.52, "rms_fermi_velocity_1e5_m_per_s": 1.3, "resistivity_times_mean_free_path_1e-16_ohm_m2": 269, "lowest_plasma_frequency_eV": 0.45, "highest_plasma_frequency_eV": 0.63, "resistivity_times_mean_free_path_along_best_axis_1e-16_ohm_m2": 180, "resistivity_times_mean_free_path_along_worst_axis_1e-16_ohm_m2": 396, "spin_polarisation_of_current_percent": 100}, "structure": {"cell": {"a": 7.06, "b": 8.928, "c": 6.213}, "sites": [["Y", "4c", 0.1117, 0.25, 0.4582], ["Mn", "4a", 0, 0, 0], ["S", "4c", 0.4681, 0.25, 0.6303], ["S", "8d", 0.1735, 0.5576, 0.6848]], "relaxed_in": "r²SCAN", "starting_structure": "a calculated one from the Alexandria database"}, "ground_state": {"method": "r²SCAN", "program": "dft", "energy_above_hull_meV_per_atom": 15, "magnetic_order": "ferromagnetic"}, "notes_on_the_results": {"notes": ["The plasma frequency is 0.63 eV along b, 0.47 along a and 0.45 along c, with a root mean square of 0.52.", "The resistivity times λ is 180 × 10⁻¹⁶ Ω m² along b, 324 along a and 396 along c, with a harmonic mean of 269.", "The mean plasma frequency is 0.52 eV for the majority spin and 0.00 eV for the minority spin, which add in squares. In these sums the two spins have 0.12 and 0.00 states per eV and atom. With one relaxation time, the current's spin polarisation is 100%, in favour of the majority spin.", "In this method it has few carriers, whose number rests on a slight overlap of the bands, so these figures are only rough.", "The remaining notes are on the crystal's structure and ground state.", "The gap depends on the magnetic order: on the k-points of the final runs in r²SCAN, an order with opposed spins at +9.5 meV per Mn has a gap of about 0.3 eV, where the given order has none.", "The ground state's bands, in r²SCAN, touch or overlap only slightly, and that functional can close a real gap."]}, "run_times": {"this_property": ["r²SCAN single point with band energies, 8 runs (20 atoms, 256 k-points, spin-polarised): from 39 s (bands at 45 k-points) to 3.0 min (bands at 250 k-points) on 16 vCPUs, summing to 11 min.", "BoltzTraP2, band interpolation and Boltzmann transport, 4 runs (20 atoms, 7 bands): from 2 s (45 irreducible k-points) to 5 s (616 irreducible k-points) on 4 vCPUs (AMD EPYC), summing to 11 s.", "Together these used 3.1 vCPU-hours."]}}